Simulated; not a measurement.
{"formula": "La2Ni2In", "space_group": "P4/mbm", "property": "surface energy and work function", "of": {"face": "(1 1 0)", "terminations": ["La, with 2 In at 0.78 Å beneath it as cut", "Ni, with La2Ni2 at 1.26 Å beneath it as cut"]}, "method": {"name": "r²SCAN on a slab", "program": "dft", "known_error": "In our r²SCAN tests, work functions were 0.2 eV too low on average and up to 0.7 (37 faces of 16 crystals), and five elements' mean surface energies within 21% of measurement; compounds' are untested."}, "notes": ["The slab has no spin, so any moment that Ni would take up at the face is left out.", "The surface stress is rough: in our test on one face of a metal, it went from 0.8 to 1.9 N/m with the mesh and the thickness.", "The cut breaks 14.3 La–Ni (2.95 to 3.01 Å), 11.9 La–La (3.83 to 3.96 Å), 9.6 La–In (3.41 Å) and 9.6 Ni–In (3.05 Å) bonds per nm², for the two new faces together.", "The slab's two sides differ, so its energy and stress are their means, and any pair of numbers is in the order of the terminations.", "The slab is bare and stoichiometric. A learned potential (PET-OMat) chose its cut and starting positions, from which r²SCAN relaxed it, with its middle held. A reconstruction may have been missed, and no other thickness was tried.", "The remaining notes are on the crystal's structure and ground state.", "A real form can lie above another if it is made at high pressure or temperature. DFT can also misrank two forms, as r²SCAN puts rutile above anatase, and hcp Co above bcc."], "structure": {"cell": {"a": 7.615, "c": 3.889}, "sites": [["La", "4g", 0.1779, 0.6779, 0], ["Ni", "4h", 0.3834, 0.8834, 0.5], ["In", "2b", 0, 0, 0.5]], "relaxed_in": "r²SCAN", "starting_structure": "a calculated one from the Materials Project", "slab": {"atoms": 30, "thickness_A": 16.2, "surface_cell": {"a": 3.89, "b": 10.77, "gamma": 90.0}}}, "values": {"mean_surface_energy_J_per_m2": 1.02, "work_function_eV": [3.01, 3.62], "mean_tensile_surface_stress_averaged_over_directions_N_per_m": 0.9, "outer_atoms_move_out_from_slab_middle_A": [{"La": -0.06}, {"Ni": -0.4}]}, "ground_state": {"method": "r²SCAN", "program": "dft", "energy_above_hull_meV_per_atom": 16, "magnetic_order": "none"}, "notes_on_the_results": {"notes": ["Another cut of this face gives 1.08 J/m², as the mean of its two sides.", "The remaining notes are on the crystal's structure and ground state.", "The crystal's relaxation began in space group Pbam with 10 atoms in the primitive cell, and ended within 0.03 Å of the higher symmetry of space group P4/mbm.", "The crystal lies 16 meV per atom above another structure of this formula, one built by analogy with a form of Sm₂Ni₂In, in space group Cmmm."]}, "run_times": {"this_property": ["The learned potential PET-OMat, first guess at the structure, which DFT may not use (10 atoms): 9 s on 4 vCPUs (Intel Xeon).", "The learned potential PET-OMat, screening and relaxations of candidate slabs, 3 runs (at most 112 atoms): from 57 s (1 face) to 4.3 min (11 faces) on 16 vCPUs (AMD EPYC), summing to 6.2 min.", "r²SCAN relaxation in a fixed cell, 5 runs (cell with vacuum): from 59 s (40 atoms, 20 k-points, 5 steps) to 4.2 min (40 atoms, 30 k-points, 6 steps) on 16 vCPUs, summing to 11 min.", "r²SCAN single point, 10 runs: from 27 s (20 atoms, 504 k-points) to 4.7 min (60 atoms, 42 k-points, cell with vacuum) on 16 vCPUs, summing to 14 min.", "Together these used 8.3 vCPU-hours.", "These runs were for 5 cuts of its faces together."]}}